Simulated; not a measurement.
{"formula": "Mg3B7O13S", "space_group": "I-4c2", "property": "band gap and magnetic moments under pressure", "method": {"name": "r²SCAN, from cells of slightly less and more volume with the shape and atoms relaxed, at 0 K", "program": "dft", "known_error": "In our tests of r²SCAN on nine mostly stiff crystals without moments, the gap's dE/d ln V was on average 1.0 eV from the measured one and its dE/dP 7 meV per GPa, though a soft crystal's error per GPa can be many times that, and those tests say nothing of a magnet's slopes."}, "notes": ["The remaining notes are on the crystal's structure and ground state.", "Where the moments lie on non-metals, the gap in r²SCAN can be far narrower than a hybrid functional's.", "r²SCAN can choose the wrong magnetic order, or give one to a crystal that really has none."], "caution": "Some of these results are doubtful; see the notes after them.", "values": {"gap_slope_with_pressure_meV_per_GPa": 0.1, "gap_slope_with_log_volume_eV": -0.01, "least_direct_gap_slope_with_log_volume_eV": -0.28, "log_moment_slope_with_log_volume": null, "hydrostatic_bulk_modulus_GPa": 154}, "structure": {"cell": {"a": 8.525, "c": 12.045}, "sites": [["Mg", "4b", 0, 0, 0], ["Mg", "8e", 0.2205, 0.2205, 0.25], ["B", "4c", 0, 0.5, 0.25], ["B", "8h", 0.249, 0.749, 0], ["B", "16i", 0.0018, 0.339, 0.9197], ["O", "4d", 0, 0.5, 0], ["O", "16i", 0.0798, 0.3818, 0.8187], ["O", "16i", 0.0839, 0.2212, 0.9804], ["O", "16i", 0.1591, 0.2996, 0.4021], ["S", "4a", 0, 0, 0.25]], "relaxed_in": "r²SCAN", "starting_structure": "a calculated one from the Open Quantum Materials Database"}, "ground_state": {"method": "r²SCAN", "program": "dft", "energy_above_hull_meV_per_atom": 43, "band_gap_eV": 1.03, "magnetic_order": "ferromagnetic", "kind_of_order_is_decided_in_this_method": false}, "notes_on_the_results": {"notes": ["With 2% less and more volume (steps of 0.02 in ln V), and the shape and atoms relaxed, in the same magnetic order, the pressure changes by +3.19 and −2.96 GPa, which is a bulk modulus of 154 GPa. Each 1% of volume changes a by 0.34% and c by 0.33%.", "The r²SCAN gap changes by 0 meV when squeezed and by 0 meV when stretched, so dE/d ln V is −0.01 eV and dE/dP is 0.1 meV per GPa.", "The least direct gap changes by +5 meV when squeezed and by −6 meV when stretched, so its dE/d ln V is −0.28 eV and its dE/dP is 1.8 meV per GPa.", "The moments are too weak for a slope, at 0.047 μB per atom. From the squeezed cell to the stretched one, the integral of the spin density's size is 0.047, 0.047 and 0.047 μB per atom.", "Its elastic constants didn't settle whether the structure is mechanically stable, and these results are for it with its symmetry kept.", "A slope of under 1 eV in the volume is within the method's error, so even its sign is unsure.", "The remaining notes are on the crystal's structure and ground state.", "The crystal's relaxation began in space group F-43c with 48 atoms in the primitive cell, and didn't keep that symmetry.", "The magnetic order is undecided, since the lowest states are too close to rank with confidence.", "The gap depends on the order: in r²SCAN and on the same k-points, another state, with opposed spins and no net moment, has a gap that is 0.10 eV wider."]}, "run_times": {"this_property": ["r²SCAN relaxation in a fixed cell, 5 runs (96 atoms, 75 k-points, spin-polarised): from 92 s to 2.4 min (both of those: 2 steps) on 16 vCPUs, summing to 9.6 min.", "r²SCAN single point, 3 runs (48 atoms, 5×5×5 k-mesh, spin-polarised): 16 to 32 s each on 16 vCPUs, summing to 78 s.", "r²SCAN single point with band energies, 3 runs (48 atoms, 5×5×5 k-mesh, bands at 32 k-points, spin-polarised): 53 to 59 s each on 16 vCPUs (Intel Xeon), summing to 2.8 min.", "Together these used 3.6 vCPU-hours."]}}